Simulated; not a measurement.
{"formula": "Fr4Be3O5", "space_group": "C2/c", "property": "electric field gradients and quadrupole couplings", "method": {"name": "r²SCAN", "program": "dft", "known_error": "In our tests on 74 crystals, 83 quadrupole couplings of various elements lay typically 10% from the measured ones, and within 25% four times in five, though small ones can be far off."}, "notes": ["The gradients are for atoms at rest. Vzz is the tensor's principal value of largest size. A coupling is the size of eQVzz/h, for the isotope's tabulated quadrupole moment Q (Stone, IAEA, INDC(NDS)-0833, 2021). A site's number counts its element's sites in the structure's order.", "We haven't compared a gradient at Fr1 and Fr2 with measurement, so the known error doesn't cover it.", "The values leave out spin–orbit coupling.", "The remaining notes are on the crystal's structure and ground state.", "Nearly all the compounds of Fr from which the hull is built are copies of like elements' compounds, so a missing competing phase is likelier than usual.", "The gap in r²SCAN is typically 20 to 30% too narrow, by our tests."], "structure": {"cell": {"a": 11.794, "b": 7.419, "c": 12.256, "beta": 117.19}, "sites": [["Fr", "8f", 0.1591, 0.1031, 0.0683], ["Fr", "8f", 0.1663, 0.394, 0.5951], ["Be", "4e", 0, 0.0293, 0.25], ["Be", "4e", 0, 0.3205, 0.25], ["Be", "4e", 0, 0.7382, 0.25], ["O", "4e", 0, 0.5298, 0.25], ["O", "8f", 0.0541, 0.1859, 0.362], ["O", "8f", 0.1019, 0.1296, 0.7456]], "relaxed_in": "r²SCAN", "starting_structure": "a guess, made by putting other elements into another crystal's structure, with its cell estimated from like compounds, by learned potentials and a fit to DFT's volumes"}, "values": {"sites": {"Fr1": {"Vzz_1e21_V_per_m2": 22.7, "asymmetry": 0.44}, "Fr2": {"Vzz_1e21_V_per_m2": 30.5, "asymmetry": 0.27}, "Be1": {"Vzz_1e21_V_per_m2": -0.18, "asymmetry": 0.49, "isotope": "9Be", "quadrupole_coupling_size_MHz": 0.23, "highest_NQR_line_MHz": 0.119}, "Be2": {"Vzz_1e21_V_per_m2": 1.15, "asymmetry": 0.14, "isotope": "9Be", "quadrupole_coupling_size_MHz": 1.47, "highest_NQR_line_MHz": 0.735}, "Be3": {"Vzz_1e21_V_per_m2": 1.16, "asymmetry": 0.12, "isotope": "9Be", "quadrupole_coupling_size_MHz": 1.48, "highest_NQR_line_MHz": 0.741}, "O1": {"Vzz_1e21_V_per_m2": 2.22, "asymmetry": 0.57, "Vzz_axis": "along b (towards a neighbouring Be)", "isotope": "17O", "quadrupole_coupling_size_MHz": 1.38, "highest_NQR_line_MHz": 0.391}, "O2": {"Vzz_1e21_V_per_m2": -1.44, "asymmetry": 0.3, "Vzz_axis": "at 53° to its shortest bond (to Be)", "isotope": "17O", "quadrupole_coupling_size_MHz": 0.892, "highest_NQR_line_MHz": 0.263}, "O3": {"Vzz_1e21_V_per_m2": -0.91, "asymmetry": 0.61, "Vzz_axis": "at 41° to its shortest bond (to Be)", "isotope": "17O", "quadrupole_coupling_size_MHz": 0.566, "highest_NQR_line_MHz": 0.16}}}, "ground_state": {"method": "r²SCAN", "program": "dft", "energy_above_hull_meV_per_atom": 18, "magnetic_order": "none"}, "notes_on_the_results": {"notes": ["By Löwdin's projections, O1's p orbital along the axis of Vzz holds 1.64 electrons, and the two across it 1.74 each on average; O2's p orbital along the axis of Vzz holds 1.77 electrons, and the two across it 1.72 each on average; O3's p orbital along the axis of Vzz holds 1.77 electrons, and the two across it 1.72 each on average. These counts move charge from anions to cations, so they compare only between sites with like neighbours, and to about 0.03 electron. In our tests an imbalance of under 0.2 electron followed the gradient poorly."]}, "run_times": {"this_property": ["r²SCAN single point with electric field gradients (24 atoms, 96 k-points): 17 s on 16 vCPUs (Intel Xeon).", "r²SCAN single point (24 atoms, 96 k-points): 35 s on 16 vCPUs (Intel Xeon).", "Together these used 14 vCPU-minutes."]}}